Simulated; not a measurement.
{"formula": "Ca6Al2N", "space_group": "I4/mmm", "property": "optical response and colour of a metal", "method": {"name": "r²SCAN", "program": "dft", "known_error": "In our tests on 21 metals, its reflectance near 633 nm missed the measured one by 4 percentage points in the median, but by 19 to 28 in copper, TiN and AuAl₂, and in an earlier test by 38 in VN."}, "notes": ["The spectrum is that of independent particles, without local fields or spin–orbit coupling. The free electrons' damping isn't calculated, but taken as 0.1 eV. The transitions between bands are smeared by 0.1 eV, and their lifetimes, which would smooth peaks and dips, are left out.", "A reflectance is a flat surface's at normal incidence, and the colour is that of its mirror reflection in daylight. They and ε are means over polarisations. The film is free-standing and has that mean ε, and the sunlight is AM1.5G. The sphere is far smaller than the wavelength, and a value for a range is a mean over photon energy. The dip is the lowest clear local minimum from 390 to 750 nm, and its place is only rough.", "These are the figures of the magnetic order that is given, and can change much with that order. The plasma energy and colour can be far off if the moments are false.", "The lowest plasmon is taken as the first energy at which ε₁ rises through zero with an ε₂ under 2, or under 5 if that zero is sharp. The strongest peak of energy loss can lie far higher.", "The remaining notes are on the crystal's structure and ground state.", "r²SCAN can give a metal moments that are too large, or that the real one lacks, and can choose the wrong order."], "structure": {"cell": {"a": 6.997, "c": 10.059}, "sites": [["Ca", "4e", 0, 0, 0.2364], ["Ca", "8h", 0.2389, 0.2389, 0], ["Al", "4d", 0, 0.5, 0.25], ["N", "2a", 0, 0, 0]], "relaxed_in": "r²SCAN", "starting_structure": "a calculated one from the Alexandria database"}, "values": {"unscreened_plasma_energy_of_free_electrons_eV": 3.47, "least_unscreened_plasma_energy_over_polarisations_eV": 3.21, "polarisation_of_plasmon_and_onset": "across c", "lowest_plasmon_eV": 1.1, "interband_onset_eV": null, "width_of_clear_window_above_plasmon_eV": 0.0, "reflectance_percent": {"450 nm": 42, "550 nm": 48, "633 nm": 50, "650 nm": 49}, "permittivity_at_633_nm": {"ε1": 1.4, "ε2": 17}, "dip_in_reflectance": {"wavelength_nm": 480, "reflectance_percent": 40}, "interband_ε2": {"0.5 eV": 8.6, "0.75 eV": 3.2, "1 eV": 2.1, "1.25 eV": 4.4, "1.5 eV": 9.3, "2 eV": 17, "3 eV": 8.7, "5 eV": 5.3}, "colour_CIELAB": {"L*": 75, "a*": 2, "b*": 6, "C*": 7}, "sunlight_absorbed_by_an_opaque_piece_percent": 54, "daylight_through_a_10_nm_film_percent": 36, "width_of_hyperbolic_range_eV": 0.0, "absorption_of_a_small_sphere_in_water_um2_per_um3": {"400 to 700 nm": 24, "700 to 1350 nm": 9.3}, "mean_interband_ε2_from_800_to_2500_nm": 4.6}, "ground_state": {"method": "r²SCAN", "program": "dft", "energy_above_hull_meV_per_atom": 6, "magnetic_order": "ferromagnetic", "kind_of_order_is_decided_in_this_method": false}, "notes_on_the_results": {"notes": ["The free electrons' plasma energy is 3.47 eV (3.6 across c and 3.2 along c). The plasmon is given for light polarised across c, where the crystal conducts best. With the transitions between bands, the lowest plasmon lies at 1.10 eV, where that polarisation's ε₁ rises through zero and ε₂, with the free electrons' part, is 3.3. With such a loss a zero counts only if its width is under a fifth of its energy, and this one's width is 0.19 eV, which depends on the assumed damping. By axis, the lowest plasmons are: 1.10 eV across c and 0.95 eV along c.", "Up to 8 eV, the mean ε₂ of the transitions between bands has local peaks of 17 at 1.9 eV and 5.8 at 4.8 eV. For light polarised across c, the ε₂ of the transitions between bands is already over 1 at 0.3 eV, the lowest energy that is looked at, so no onset is given. It is over 1 at the plasmon, so no clear window, in which it would stay under 1, opens there.", "Between 0.5 and 5 eV, a small sphere of it in water absorbs with its most prominent peak at 1.01 eV, where its cross-section for each volume is 25 μm² per μm³ and ε is −3.6 + 3.3i for the polarisation that absorbs most. By 5 eV that cross-section has risen further, to 93. The sphere's plasmon needs ε₁ near −3.5 and a small ε₂.", "From 0.96 eV to 1.10 eV, ε₁ is negative for one polarisation and positive for another, and that is the widest of several such stretches. But to count as hyperbolic it has to be larger in size than ε₂ in both, and no such range is 0.05 eV wide. Within that stretch it comes nearest at 1.03 eV, where ε is −2.8 + 3.3i across c and 3.1 + 3.3i along c."]}, "run_times": {"this_property": ["r²SCAN single point with independent-particle optics (9 atoms, 7×7×7 k-mesh, 135 bands, k·p interpolation between the k-points, spin-polarised): 2.7 min on 4 vCPUs (AMD EPYC)."]}}